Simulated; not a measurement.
{"formula": "CaLaNi2P2", "space_group": "P-3m1", "property": "Bader charges", "method": {"name": "r²SCAN, with Bader's analysis of the density", "program": "our DFT code", "known_error": "In our tests on over 100 crystals, our DFT code's and VASP's mean charges of an element differed by 0.01 e in the median, and by about 0.3 e at most, in perchlorates, where our DFT code's match a calculation with all the electrons."}, "notes": ["A Bader charge is not an oxidation state: in a salt it's usually smaller, and in an alloy it also counts how the atoms share the space.", "Our own script averages the atoms' charges, and gives any maximum of the density on a bond between two like atoms of a non-metal or metalloid to those atoms.", "Electrons between the atoms, as in an electride, count as an atom's unless the density has a maximum there."], "structure": {"cell": {"a": 3.928, "c": 8.271}, "sites": [["Ca", "1a", 0, 0, 0], ["La", "1b", 0, 0, 0.5], ["Ni", "2d", "1/3", "2/3", 0.2494], ["P", "2d", "1/3", "2/3", 0.7562]], "relaxed_in": "r²SCAN", "starting_structure": "a calculated one from the Alexandria database"}, "values": {"mean_charges_e": {"Ca": 1.42, "La": 1.56, "Ni": -0.29, "P": -1.2}, "mean_basin_volumes_Å3": {"Ca": 13.2, "La": 20.6, "Ni": 15.7, "P": 22.7}}, "ground_state": {"method": "r²SCAN", "program": "our DFT code", "energy_above_hull_meV_per_atom": 0, "magnetic_order": "none"}, "run_times": {"this_property": ["Our DFT code, r²SCAN single point with Bader charges (6 atoms, 882 k-points): 19 s on 4 vCPUs (AMD EPYC)."]}}